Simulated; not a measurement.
{"formula": "SrRh2Ga2B", "space_group": "P4/mmm", "property": "optical response and colour of a metal", "method": {"name": "r²SCAN", "program": "dft", "known_error": "In our tests on 21 metals, its reflectance near 633 nm missed the measured one by 4 percentage points in the median, but by 19 to 28 in copper, TiN and AuAl₂, and in an earlier test by 38 in VN."}, "notes": ["The spectrum is that of independent particles, without local fields or spin–orbit coupling. The free electrons' damping isn't calculated, but taken as 0.1 eV. The transitions between bands are smeared by 0.1 eV, and their lifetimes, which would smooth peaks and dips, are left out.", "A reflectance is a flat surface's at normal incidence, and the colour is that of its mirror reflection in daylight. They and ε are means over polarisations. The film is free-standing and has that mean ε, and the sunlight is AM1.5G. The sphere is far smaller than the wavelength, and a value for a range is a mean over photon energy. The dip is the lowest clear local minimum from 390 to 750 nm, and its place is only rough.", "These are the figures of the magnetic order that is given, and can change much with that order. The plasma energy and colour can be far off if the moments are false.", "The lowest plasmon is taken as the first energy at which ε₁ rises through zero with an ε₂ under 2, or under 5 if that zero is sharp. The strongest peak of energy loss can lie far higher. Over 8 eV ε₁ often grazes zero, so the plasmon can be many eV wide, and another zero could have counted. Its energy hasn't been tested against measurement."], "caution": "The crystal's structure or ground state is in some doubt; see the notes after the results.", "structure": {"cell": {"a": 4.165, "c": 5.819}, "sites": [["Sr", "1a", 0, 0, 0], ["Rh", "2e", 0, 0.5, 0.5], ["Ga", "2h", 0.5, 0.5, 0.2326], ["B", "1b", 0, 0, 0.5]], "relaxed_in": "r²SCAN", "starting_structure": "a calculated one from the Alexandria database"}, "values": {"unscreened_plasma_energy_of_free_electrons_eV": 3.4, "least_unscreened_plasma_energy_over_polarisations_eV": 3.13, "polarisation_of_plasmon_and_onset": "across c", "lowest_plasmon_eV": 14.44, "interband_onset_eV": null, "reflectance_percent": {"450 nm": 43, "550 nm": 40, "633 nm": 39, "650 nm": 43}, "permittivity_at_633_nm": {"ε1": 2.0, "ε2": 10}, "dip_in_reflectance": {"wavelength_nm": 600, "reflectance_percent": 36}, "interband_ε2": {"0.5 eV": 20, "0.75 eV": 21, "1 eV": 32, "1.25 eV": 21, "1.5 eV": 19, "2 eV": 9.6, "3 eV": 12, "5 eV": 6.7}, "colour_CIELAB": {"L*": 69, "a*": -3, "b*": -4, "C*": 5}, "sunlight_absorbed_by_an_opaque_piece_percent": 51, "daylight_through_a_10_nm_film_percent": 36, "width_of_hyperbolic_range_eV": 0.0, "absorption_of_a_small_sphere_in_water_um2_per_um3": {"400 to 700 nm": 17, "700 to 1350 nm": 6.8}, "mean_interband_ε2_from_800_to_2500_nm": 23}, "ground_state": {"method": "r²SCAN", "program": "dft", "energy_above_hull_meV_per_atom": 99, "magnetic_order": "ferromagnetic", "kind_of_order_is_decided_in_this_method": false}, "notes_on_the_results": {"notes": ["The free electrons' plasma energy is 3.40 eV (3.5 across c and 3.1 along c). The plasmon is given for light polarised across c, where the crystal conducts best. That polarisation's ε₁ first rises through zero at 0.71 eV, but with an ε₂ of 16 that is too damped to count as a plasmon. The lowest zero that is sharp, or has little loss, is the plasmon at 14.44 eV.", "Up to 8 eV, the mean ε₂ of the transitions between bands has local peaks of 32 at 1.0 eV, 14 at 2.5 eV and 7.9 at 5.5 eV. For light polarised across c, the ε₂ of the transitions between bands is already over 1 at 0.3 eV, the lowest energy that is looked at, so no onset is given. A clear window, in which it stays under 1 just above the plasmon, is looked for only where the plasmon lies under 5 eV.", "At 633 nm, depending on the polarisation, it reflects 41% across c and 35% along c, a contrast of 6 points.", "Between 0.5 and 5 eV, a small sphere of it in water absorbs with its most prominent peak at 1.92 eV, where its cross-section for each volume is 17 μm² per μm³ and ε is −1.0 + 7.8i for the polarisation that absorbs most. By 5 eV that cross-section has risen further, to 54. The sphere's plasmon needs ε₁ near −3.5 and a small ε₂.", "From 4.10 eV to 5.91 eV, ε₁ is negative for one polarisation and positive for another, and that is the widest of several such stretches. But to count as hyperbolic it has to be larger in size than ε₂ in both, and no such range is 0.05 eV wide. Within that stretch it comes nearest at 4.77 eV, where ε is 2.4 + 6.0i across c and −2.5 + 6.3i along c.", "The remaining notes are on the crystal's structure and ground state.", "The magnetic order is undecided, since the lowest states are too close to rank with confidence. DFT often gives a metal weak moments that the real one lacks, so this one's may not be real."]}, "run_times": {"this_property": ["r²SCAN single point with independent-particle optics (6 atoms, 864 k-points, 85 bands, k·p interpolation between the k-points, spin-polarised): 1.7 min on 4 vCPUs (Intel Xeon)."]}}